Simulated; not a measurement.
{"formula": "YHf3Fe8", "space_group": "R3m", "property": "Bader charges", "method": {"name": "r²SCAN, with Bader's analysis of the density", "program": "our DFT code", "known_error": "In our tests on over 100 crystals, our DFT code's and VASP's mean charges of an element differed by 0.01 e in the median, and by about 0.3 e at most, in perchlorates, where our DFT code's match a calculation with all the electrons."}, "notes": ["Sites are numbered by element in the order of the structure's list, and are given only where an element's atoms differ by 0.05 e or more.", "A Bader charge is not an oxidation state: in a salt it's usually smaller, and in an alloy it also counts how the atoms share the space.", "Our own script averages the atoms' charges, and gives any maximum of the density on a bond between two like atoms of a non-metal or metalloid to those atoms.", "Electrons between the atoms, as in an electride, count as an atom's unless the density has a maximum there.", "The values leave out spin–orbit coupling.", "The remaining notes are on the crystal's structure and ground state.", "r²SCAN puts the magnetic metals Cr, Fe and Co too low in energy beside many of their compounds, so one that has been made can seem unstable, most of all where that element is among its competing phases.", "r²SCAN can give a metal moments that are too large, or that the real one lacks, and can choose the wrong order."], "values": {"mean_charges_e": {"Y": 1.43, "Hf": 1.25, "Fe": -0.65}, "charges_of_unlike_sites_e": {"Hf1": 1.28, "Hf2": 1.29, "Hf3": 1.18, "Fe1": -0.67, "Fe2": -0.62, "Fe3": -0.65, "Fe4": -0.65}, "mean_basin_volumes_Å3": {"Y": 13.9, "Hf": 15.1, "Fe": 15.1}}, "structure": {"cell": {"a": 5.026, "c": 24.656}, "sites": [["Y", "3a", 0, 0, 0], ["Hf", "3a", 0, 0, 0.126], ["Hf", "3a", 0, 0, 0.4999], ["Hf", "3a", 0, 0, 0.6234], ["Fe", "3a", 0, 0, 0.3123], ["Fe", "3a", 0, 0, 0.8126], ["Fe", "9b", 0.166, 0.834, 0.3976], ["Fe", "9b", 0.1675, 0.8325, 0.8942]], "relaxed_in": "r²SCAN", "starting_structure": "a calculated one from the Alexandria database"}, "ground_state": {"method": "r²SCAN", "program": "our DFT code", "energy_above_hull_meV_per_atom": 32, "magnetic_order": "ferrimagnetic"}, "run_times": {"this_property": ["Our DFT code, r²SCAN single point with Bader charges (12 atoms, 500 k-points, spin-polarised): 61 s on 16 vCPUs (AMD EPYC)."]}}